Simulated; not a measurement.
{"material": "amorphous Zr₆₃Ta₃₇", "nominal_atomic_percent": {"Ta": 37.0, "Zr": 63.0}, "how_its_cells_were_made": "The learned potential PET-MAD-S 1.6 cooled 6 melts of about 100 atoms (starting temperature 2300 to 2500 K) at 18 to 19 K/ps, with its pressure corrected to DFT's, to 45% of their starting temperature, and then to 300 K in a few ps. VASP, in r²SCAN at one k-point, without spin, then relaxed each glass's atoms and volume at 0 K. So fast a quench leaves more disorder than a real glass has, and the composition may really crystallise or unmix.", "cell": "Number 6 of 6. One cell's values scatter about the glass's.", "atoms_in_the_cell": {"Ta": 38, "Zr": 64}, "structure": {"method": "A learned potential's quench, relaxed in r²SCAN by VASP.", "cubic_cell_side_angstrom": 12.969, "positions_angstrom": {"Ta": [[2.17, 9.18, 7.06], [4.55, 0.8, 11.27], [6.68, 7.48, 1.02], [6.96, 0.89, 4.83], [6.81, 5.83, 6.76], [9.42, 1.71, 5.88], [4.84, 4.78, 1.42], [0.37, 3.25, 12.14], [9.04, 6.17, 12.45], [11.08, 0.03, 7.54], [7.73, 4.77, 1.66], [8.38, 3.29, 12.2], [6.75, 10.98, 4.9], [7.18, 8.27, 11.32], [6.73, 8.39, 5.67], [12.13, 1.44, 9.96], [1.0, 9.85, 4.4], [9.43, 7.2, 7.58], [11.21, 0.89, 2.43], [12.26, 10.97, 6.11], [6.93, 12.34, 2.37], [1.78, 6.62, 8.25], [0.21, 8.57, 10.37], [1.81, 8.17, 12.67], [4.81, 0.33, 6.44], [4.47, 9.33, 12.85], [1.43, 5.98, 10.91], [0.32, 3.43, 4.82], [9.43, 8.98, 0.07], [12.54, 5.37, 3.03], [3.74, 7.38, 1.87], [4.14, 6.85, 6.48], [0.25, 2.73, 2.13], [5.86, 2.42, 0.32], [7.05, 10.4, 0.27], [5.49, 9.71, 2.55], [11.95, 6.24, 9.32], [6.28, 2.8, 10.34]], "Zr": [[5.56, 10.68, 10.62], [5.24, 2.23, 3.03], [4.27, 12.17, 3.79], [4.36, 4.99, 8.91], [10.8, 4.07, 10.59], [1.71, 0.96, 10.87], [2.27, 11.84, 6.1], [4.82, 3.67, 5.82], [8.41, 9.4, 2.93], [3.34, 11.93, 9.04], [5.67, 7.57, 8.83], [8.93, 6.48, 4.77], [2.81, 1.99, 1.02], [9.32, 4.39, 7.26], [9.64, 11.84, 0.91], [7.37, 0.35, 12.15], [2.2, 4.22, 6.67], [5.88, 6.4, 3.76], [0.72, 7.7, 2.32], [12.27, 0.7, 5.03], [2.09, 11.06, 11.79], [12.37, 8.33, 7.38], [11.72, 2.88, 7.49], [8.4, 1.85, 2.1], [2.78, 4.78, 3.5], [10.49, 1.39, 12.37], [10.06, 6.91, 2.03], [0.05, 0.1, 0.32], [1.08, 1.08, 7.59], [3.08, 8.73, 9.9], [0.51, 11.26, 8.89], [8.21, 12.33, 7.14], [12.06, 6.6, 12.57], [8.61, 11.09, 10.71], [8.02, 5.52, 9.62], [4.21, 6.69, 11.9], [9.47, 12.27, 4.25], [11.63, 10.76, 3.0], [11.46, 11.69, 11.1], [1.2, 12.81, 2.97], [1.45, 6.87, 5.22], [2.42, 10.29, 1.8], [6.87, 2.58, 7.42], [6.35, 5.26, 11.88], [9.19, 1.51, 9.41], [6.26, 0.05, 9.05], [7.52, 3.81, 4.52], [4.53, 12.31, 0.71], [11.63, 7.99, 4.47], [3.9, 2.05, 8.59], [10.74, 4.06, 0.94], [4.93, 10.29, 7.22], [7.7, 9.48, 8.36], [3.8, 8.95, 4.57], [1.78, 5.15, 0.76], [10.5, 10.37, 8.47], [1.04, 3.71, 9.3], [12.06, 5.56, 6.45], [2.65, 1.81, 4.69], [3.52, 3.6, 11.52], [10.52, 3.63, 3.97], [12.42, 9.71, 0.21], [9.46, 9.6, 5.81], [10.16, 8.2, 10.44]]}}, "density": {"method": "The volume that VASP's r²SCAN gave after the learned potential's quench.", "known_error": "Against 31 measured amorphous metals it was 3% high on average, and its root-mean-square error in a change was 9%.", "g_per_cm3": 9.68}, "resistivity": {"method": "Calculated by the Kubo–Greenwood formula, in r²SCAN without spin, by our plane-wave PAW DFT code, at 500 eV on a shifted 3×3×3 mesh. The formula's delta function is broadened to a half-width of 0.1 eV at 1/e of its height. The conductivity is averaged over the axes. The structure is VASP's relaxed one, with no thermal motion, so the temperature enters only by the Fermi function. Spin–orbit coupling, localisation beyond the cell, and a real sample's impurities, voids and surfaces are left out.", "known_error": "It narrowly missed our bar on 93 measured amorphous metals with under 40% of Mn, Fe and Co. It was about 10% low on average, and the root-mean-square error of the logarithm was 26% (32% among films), against 53% for one constant. By a split made afterwards, the 71 that are based on transition metals give 21% against 28%, with 83% of clearly different pairs in the right order, where our bar is 85%. All ten that measure over 300 µΩ cm came out at 0.4 to 0.7 of that. Only one of the 93 held nitrogen, and none was a boride or phosphide of an early transition metal.", "cautions": ["Some of these results are doubtful; see the notes after them."], "at_300_k_microohm_cm": 127.0, "at_other_broadenings_microohm_cm": {"0.05 eV": 126.0, "0.2 eV": 128.0, "0.4 eV": 127.0}, "notes_on_the_results": {"cautions": ["In this cell, Bragg reflections are stronger than in most of our glasses, and such partial order can lower the resistivity.", "Among the checked alloys that were calculated at 100 to 200 µΩ cm, one constant did as well as this method (22%), so a small difference from another such alloy may not be real."]}}, "density_of_states": {"method": "Our sums over the same levels, in r²SCAN without spin, by our plane-wave PAW DFT code, each broadened by exp(−x²/s²) with s = 0.15 eV, and counting both spins.", "known_error": "It wasn't checked against measurements. A measured Sommerfeld coefficient is larger than the bare one, by the electrons' coupling to vibrations and spins.", "at_the_fermi_level_per_ev_and_atom": 1.1}, "run_times": ["r²SCAN ground state and Kubo–Greenwood sums in our DFT code (102 atoms): 480 s on 16 vCPUs (AMD EPYC)."]}